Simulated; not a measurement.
{"formula": "V2FePt", "space_group": "P4/mmm", "property": "electric field gradients and quadrupole couplings", "method": {"name": "r²SCAN", "program": "dft", "known_error": "These runs use the DFT code's usual PAW data, as the ground state did."}, "notes": ["The gradients are for atoms at rest. Vzz is the tensor's principal value of largest size. A coupling is the size of eQVzz/h, for the isotope's tabulated quadrupole moment Q (Stone, IAEA, INDC(NDS)-0833, 2021).", "Spin–orbit coupling is left out, which can move the gradients at and beside Pt. In our tests it moved some heavy elements' by next to nothing, and Bi's in Bi₂Se₃ by over half.", "We haven't compared a gradient at Pt with measurement, so the known error doesn't cover it.", "The gradients are those of the magnetic state, whose order, uneven filling of the orbitals or slight distortion can give a site a gradient or an asymmetry that the structure's symmetry forbids. Where it makes a site's atoms differ, the largest is given. An NQR line leaves out the hyperfine field of that order, which would split it.", "The remaining notes are on the crystal's structure and ground state.", "r²SCAN puts the magnetic metals Cr, Fe and Co too low in energy beside many of their compounds, so one that has been made can seem unstable, most of all where that element is among its competing phases.", "r²SCAN can give a metal moments that are too large, or that the real one lacks, and can choose the wrong order."], "caution": "Some of these results are doubtful; see the notes after them.", "values": {"sites": {"V": {"Vzz_1e21_V_per_m2": 1.03, "asymmetry": 0.0, "isotope": "51V", "quadrupole_coupling_size_MHz": 1.3, "highest_NQR_line_MHz": 0.278}, "Fe": {"Vzz_1e21_V_per_m2": 1.24, "asymmetry": 0.0}, "Pt": {"Vzz_1e21_V_per_m2": 5.95, "asymmetry": 0.0, "Vzz_axis": "along c"}}}, "structure": {"cell": {"a": 2.722, "c": 7.013}, "sites": [["V", "2g", 0, 0, 0.2235], ["Fe", "1c", 0.5, 0.5, 0], ["Pt", "1d", 0.5, 0.5, 0.5]], "relaxed_in": "r²SCAN", "starting_structure": "a calculated one from the Alexandria database"}, "ground_state": {"method": "r²SCAN", "program": "dft", "energy_above_hull_meV_per_atom": 185, "magnetic_order": "antiferromagnetic"}, "notes_on_the_results": {"notes": ["At Pt, a coarser mesh of k-points changes the gradient by 5%.", "By Löwdin's projections in the DFT code, Pt's d orbitals hold 8.91 electrons, and dxy + dx²−y² − (dxz + dyz)/2 − dz² is −0.04, with z along the axis of Vzz. These counts move charge from anions to cations, so they compare only between sites with like neighbours, and to about 0.03 electron. A positive imbalance makes Vzz more positive, but uneven p orbitals, which aren't counted, often outweigh it.", "The gradient at Pt is what is left of large parts that cancel.", "At V and Fe, a coarser mesh of k-points may change the gradient by up to a quarter, or by 0.04 × 10²¹ V/m² where it is small."]}, "run_times": {"this_property": ["r²SCAN single point with electric field gradients (8 atoms, 3,888 k-points, spin-polarised): 79 s on 16 vCPUs (Intel Xeon).", "r²SCAN single point with electric field gradients on a coarser k-mesh as a check (8 atoms, 1,728 k-points, spin-polarised): 3.9 min on 4 vCPUs (Intel Xeon).", "r²SCAN single point (8 atoms, 2,304 k-points, spin-polarised): 38 s on 16 vCPUs (AMD EPYC).", "Together these used 47 vCPU-minutes."]}}